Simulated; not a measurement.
{"material": "Ti₃SiC₂ on InGaP₂(001)", "family": "semiconductors under one contact", "design": {"semiconductor": "InGaP2", "face": "(001)", "contact": "Ti3SiC2"}, "name": "Ti₃SiC₂ on InGaP₂(001)", "semiconductor": "InGaP2", "semiconductor_face": "(001)", "contact": "Ti3SiC2", "contact_structure": "MAX phase", "contact_space_group": "P6_3/mmc", "spin": "none, so any magnetic order is left out", "terminating_element": null, "segregated_element": null, "method": "Periodic cells of alternating semiconductor and contact, each with two interfaces and its own orientation of the contact, which takes the strain. The learned potential PET-MAD chose each cell's endings and arrangement. Our DFT code then relaxed all but the semiconductor's middle in r²SCAN (PAW, 480 eV). A barrier joins r²SCAN's Fermi level to the bulk's HSE06 band edges through the electrostatic potential in that middle, with spin–orbit coupling in the valence edge. It and the interface energy are means of the cell's two interfaces. The interface energy is against the bulk semiconductor and the strained contact, whose strain energy is the learned potential's, at the chemical potentials given, which are in the middle of any range that is left free, and against the pure element for any added atoms. That with no reservoir has each cell at the potentials that favour it least, of those that the two crystals allow with the difference between the two mixed elements held as given. A relaxation has settled once its forces are under 0.12 eV/Å and the next step promises under 0.03 eV, or once they are under 0.35 eV/Å and two steps have gained under 0.03 eV.", "check_against_measurements": {"summary": "The calculated electron barriers were compared with 84 published values, for cleanly laid metals and a few silicides on 16 semiconductors, and their difference between two semiconductors under one contact was 0.42 eV off (root mean square), or 0.38 eV without two partly finished cases. Diamond, SiC, GaN and ZnO were then set aside, as their barriers had been 0.6 to 1.2 eV off in separate checks of changing the contact, and on the other eleven it was 0.30 eV off, against 0.58 eV for predicting none, with barriers that were 0.16 eV too low on average, and nearly 0.4 eV on ZnS, ZnTe and CdTe. The difference between two contacts on one III–V crystal was worse than predicting none, and so was that between two nitrides or other such compounds on Si or Ge. On Ge, counting a later comparison, six of the seven contacts that were calculated under 0.35 eV measure 0.49 to 0.60. The ordered alloys, InAs, GaSb, AlSb, AlP, BP, BAs, BeTe, CdSe, the polar faces of CdS, compound contacts on any of these but Si and Ge, hole barriers, interface energies and the effect of changing the face are unchecked.", "properties": {"electron barrier": {"bar": "missed, with an error in a change of 0.42 eV, against a bar of 0.40 and 1.50 for predicting no change, once two partly finished cases are counted", "least_change_taken_as_resolved": "0.45 eV"}}, "failed": {"a barrier's change between two contacts on one III–V crystal": "an error in a change of 0.22 eV, against a bar of 0.40 and 0.17 for predicting no change", "a barrier's change between two nitrides or other such compounds on Si or Ge": "an error in a change of 0.36 eV, against a bar of 0.40 and 0.26 for predicting no change"}}, "notes": ["every interface is clean and at 0 K; the search lets the outer 3 to 4 Å of each crystal mix, which for a reactive metal can take up most or all of the contact, as that may be only 11 Å thick", "the search is short and can miss the lowest arrangement, and the barriers have no image lowering or band bending", "the k-mesh is shifted to leave out the zone's centre, so states at a band's very edge aren't sampled; a negative barrier means that the Fermi level lies in the band, and its size is rough", "VASP supplied the band edges' small steps from the k-mesh to the true extrema, and the spin–orbit shift", "the two mixed elements' chemical potentials differ as the energies of formation of InP and GaP do, or as nearly as the contact allows", "InGaP₂ is an ordered crystal, which stands for the alloy with equal parts"], "caution": "Some of these results are doubtful; see the notes after them.", "electron_barrier_eV": 0.61, "hole_barrier_eV": 1.13, "hse06_band_gap_eV": 1.73, "interface_energy_J_per_m2": -0.92, "interface_energy_with_no_reservoir_J_per_m2": 1.24, "values_are": "means over the cells", "cells_without_a_result": 0, "barrier_standard_error_eV": 0.1, "barrier_standard_error_is": "from the 0.14 eV by which such a contact's cells usually scatter", "chemical_potentials_against_the_elements_eV": {"In": -0.35, "Ga": -0.64, "P": -0.35, "Ti": -0.65, "Si": -1.95, "C": -0.97}, "cells": [{"contact_face": "(0001)", "contact_strains_percent": [2.6, -4.2], "area_angstrom2": 96.1, "formula": "C48Ga24In24P56Si12Ti74", "electron_barrier_eV": 0.59, "hole_barrier_eV": 1.14, "interface_energy_J_per_m2": -1.0, "k_mesh": [4, 4, 1], "largest_force_eV_per_angstrom": 0.078, "relaxation_settled": true, "thickest_mixed_layer_angstrom": 1.1, "contact_atoms": 134, "contact_atoms_over_3.6_angstrom_from_the_semiconductors": 85, "structure_from_the_learned_potential": {"lattice_angstrom": [[4.002, 8.004, 0.0], [-8.004, 8.004, 0.0], [-4.646, -0.04, 40.398]], "species": ["Ti", "Ti", "Ti", "Ti", "Ti", "Ti", "Ti", "Ti", "Ti", "Ti", "Ti", "Ti", "C", "C", "C", "C", "C", "C", "C", "C", "C", "C", "C", "C", "Ti", "Ti", "Ti", "Ti", "Ti", "Ti", "Ti", "Ti", "Ti", "Ti", "Ti", "Ti", "P", "P", "P", "P", "P", "P", "P", "In", "In", "Ti", "In", "In", "In", "In", "P", "P", "P", "P", "P", "P", "Ga", "Ga", "Ga", "Ga", "Ga", "Ga", "P", "P", "P", "P", "P", "P", "In", "In", "In", "In", "In", "In", "P", "P", "P", "P", "P", "P", "Ga", "Ga", "Ga", "Ga", "Ga", "Ga", "P", "P", "P", "P", "P", "P", "In", "In", "In", "In", "In", "In", "P", "P", "P", "P", "P", "P", "Ga", "Ga", "Ga", "Ga", "Ga", "Ga", "P", "P", "P", "P", "P", "P", "In", "In", "In", "In", "In", "In", "P", "P", "P", "P", "P", "P", "Ga", "Ga", "Ga", "Ga", "Ti", "Ga", "Ga", "P", "P", "P", "P", "P", "P", "P", "Ti", "Ti", "Ti", "Ti", "Ti", "Ti", "Ti", "Ti", "Ti", "Ti", "Ti", "Ti", "C", "C", "C", "C", "C", "C", "C", "C", "C", "C", "C", "C", "Ti", "Ti", "Ti", "Ti", "Ti", "Ti", "Ti", "Ti", "Ti", "Ti", "Ti", "Ti", "C", "C", "C", "C", "C", "C", "C", "C", "C", "C", "C", "C", "Ti", "Ti", "Ti", "Ti", "Ti", "Ti", "Ti", "Ti", "Ti", "Ti", "Ti", "Ti", "Si", "Si", "Si", "Si", "Si", "Si", "Si", "Si", "Si", "Si", "Si", "Si", "Ti", "Ti", "Ti", "Ti", "Ti", "Ti", "Ti", "Ti", "Ti", "Ti", "Ti", "Ti", "C", "C", "C", "C", "C", "C", "C", "C", "C", "C", "C", "C"], "cartesian_positions_angstrom": [[-4.27, 8.303, -15.751], [-2.611, 5.612, -15.734], [-5.606, 5.614, -15.74], [-1.257, 8.311, -15.722], [0.403, 5.632, -15.719], [-4.614, 13.64, -15.719], [-7.282, 8.297, -15.718], [-5.941, 10.967, -15.716], [-2.94, 10.963, -15.711], [-0.935, 2.945, -15.697], [1.722, 8.304, -15.687], [0.055, 10.96, -15.692], [-4.155, 6.472, -14.461], [-1.161, 6.519, -14.439], [-2.495, 3.845, -14.435], [-3.157, 14.525, -14.435], [-1.476, 11.857, -14.432], [-5.8, 9.192, -14.419], [-4.477, 11.853, -14.413], [-2.802, 9.211, -14.411], [1.823, 6.54, -14.382], [0.516, 3.823, -14.385], [-0.828, 1.194, -14.362], [0.165, 9.222, -14.331], [-2.73, 7.435, -13.44], [-1.032, 4.756, -13.389], [-5.66, 7.406, -13.377], [-3.018, 12.781, -13.362], [1.984, 4.729, -13.333], [0.25, 7.452, -13.279], [3.294, 7.444, -13.282], [-4.369, 10.059, -13.276], [0.718, 2.02, -13.264], [-1.394, 10.13, -13.246], [-4.028, 4.724, -13.249], [1.652, 10.083, -13.236], [-5.776, 11.13, -11.523], [-7.039, 8.078, -11.452], [1.721, 8.231, -11.445], [-4.148, 8.037, -11.438], [-1.708, 12.121, -11.35], [-2.225, 4.16, -11.36], [-1.739, 8.033, -11.286], [0.486, 5.687, -10.981], [-4.548, 13.671, -10.921], [-5.722, 6.322, -10.316], [-2.047, 2.124, -9.817], [-1.969, 10.116, -9.786], [-6.041, 9.661, -9.558], [-2.202, 6.034, -9.53], [-3.653, 14.013, -8.547], [0.087, 5.95, -8.424], [-4.308, 6.064, -8.274], [0.003, 10.059, -8.247], [-3.944, 9.991, -8.233], [-0.102, 2.011, -8.236], [-4.043, 4.055, -6.962], [-3.992, 8.001, -6.924], [-3.962, 12.088, -7.104], [-0.044, -0.078, -7.095], [0.022, 4.031, -7.002], [0.043, 7.988, -7.073], [-2.031, 12.012, -5.694], [-6.049, 8.008, -5.722], [-5.958, 12.028, -5.749], [2.007, 7.97, -5.736], [-2.001, 4.025, -5.717], [-1.951, 7.979, -5.721], [-2.001, 10.005, -4.164], [-6.003, 6.003, -4.164], [-6.003, 10.005, -4.164], [2.001, 6.003, -4.164], [-2.001, 2.001, -4.164], [-2.001, 6.003, -4.164], [0.0, 10.005, -2.616], [-4.002, 6.003, -2.616], [-4.002, 10.005, -2.616], [-4.002, 14.007, -2.616], [0.0, 2.001, -2.616], [0.0, 6.003, -2.616], [-4.002, 4.002, -1.308], [-4.002, 8.004, -1.308], [-4.002, 12.006, -1.308], [0.0, 0.0, -1.308], [0.0, 4.002, -1.308], [0.0, 8.004, -1.308], [-2.001, 12.006, 0.0], [-6.003, 8.004, 0.0], [-6.003, 12.006, 0.0], [2.001, 8.004, 0.0], [-2.001, 4.002, 0.0], [-2.001, 8.004, 0.0], [-2.001, 10.005, 1.549], [-6.003, 6.003, 1.549], [-6.003, 10.005, 1.549], [2.001, 6.003, 1.549], [-2.001, 2.001, 1.549], [-2.001, 6.003, 1.549], [0.0, 10.005, 3.098], [-4.002, 6.003, 3.098], [-4.002, 10.005, 3.098], [-4.002, 14.007, 3.098], [0.0, 2.001, 3.098], [0.0, 6.003, 3.098], [-4.002, 4.002, 4.406], [-4.002, 8.004, 4.406], [-4.002, 12.006, 4.406], [0.0, 0.0, 4.406], [0.0, 4.002, 4.406], [0.0, 8.004, 4.406], [-1.998, 11.888, 5.741], [-5.979, 7.994, 5.716], [-5.994, 12.082, 5.706], [1.982, 8.018, 5.645], [-2.008, 4.01, 5.747], [-2.006, 7.998, 5.76], [-5.889, 10.066, 7.176], [-5.966, 5.922, 7.184], [1.936, 9.952, 7.229], [1.89, 6.103, 7.25], [-2.002, 6.007, 7.33], [-1.929, 9.934, 7.426], [0.046, 2.182, 8.57], [-4.013, 14.226, 8.627], [-4.054, 5.748, 8.845], [-4.021, 9.91, 8.884], [0.096, 9.664, 8.957], [-0.013, 6.161, 9.008], [-7.673, 8.266, 9.786], [-4.166, 7.8, 9.943], [-0.124, 4.033, 9.965], [0.178, 11.698, 10.091], [2.844, 5.924, 10.715], [-0.013, 7.898, 10.857], [-4.045, 10.927, 11.062], [-5.934, 8.368, 11.409], [1.704, 3.88, 11.441], [-1.498, 11.064, 11.601], [-1.889, 3.657, 11.476], [2.744, 8.268, 11.494], [-2.56, 7.949, 11.561], [-3.103, 13.442, 11.591], [-7.394, 7.342, 13.253], [-5.969, 10.05, 13.263], [-0.013, 10.118, 13.366], [-1.043, 2.003, 13.326], [-2.922, 10.004, 13.32], [-4.345, 7.42, 13.325], [1.613, 7.366, 13.387], [0.316, 4.676, 13.389], [-4.693, 12.676, 13.379], [-1.314, 7.392, 13.448], [-2.655, 4.744, 13.475], [-1.72, 12.722, 13.43], [0.536, 1.143, 14.389], [1.54, 9.142, 14.447], [-4.459, 9.146, 14.416], [3.182, 6.462, 14.456], [-1.426, 9.164, 14.482], [-5.816, 6.518, 14.457], [-0.108, 11.823, 14.502], [0.205, 6.434, 14.5], [-2.804, 6.512, 14.51], [-1.14, 3.804, 14.511], [-3.134, 11.796, 14.483], [1.842, 3.796, 14.513], [-5.934, 8.263, 15.73], [3.096, 8.245, 15.754], [0.408, 2.901, 15.762], [-4.591, 10.914, 15.757], [0.103, 8.257, 15.792], [-2.92, 8.267, 15.78], [1.75, 5.576, 15.782], [-2.576, 2.905, 15.797], [-1.579, 10.926, 15.79], [-3.264, 13.6, 15.776], [-4.262, 5.609, 15.786], [-1.244, 5.588, 15.811], [-3.037, 10.034, 17.073], [-1.365, 7.368, 17.086], [0.304, 4.684, 17.091], [-6.039, 10.025, 17.063], [-4.374, 7.372, 17.065], [-2.705, 4.696, 17.092], [-1.033, 2.016, 17.078], [-7.37, 7.363, 17.058], [-1.705, 12.704, 17.08], [-0.033, 10.029, 17.088], [1.645, 7.359, 17.079], [-4.7, 12.692, 17.08], [-3.16, 11.802, 18.189], [-1.493, 9.137, 18.195], [0.18, 6.467, 18.198], [1.845, 3.791, 18.193], [-4.497, 9.136, 18.175], [-2.828, 6.473, 18.193], [-1.159, 3.796, 18.199], [0.511, 1.126, 18.177], [-5.828, 6.473, 18.181], [-0.161, 11.806, 18.197], [1.512, 9.131, 18.197], [3.183, 6.464, 18.189], [-4.635, 10.872, 20.231], [-2.988, 8.236, 20.234], [-1.316, 5.567, 20.232], [0.358, 2.869, 20.228], [-5.965, 8.228, 20.228], [-4.315, 5.571, 20.232], [-2.649, 2.883, 20.232], [3.042, 8.228, 20.228], [-3.29, 13.563, 20.23], [-1.65, 10.887, 20.235], [0.014, 8.229, 20.234], [1.699, 5.554, 20.229], [-3.154, 11.798, 22.271], [-1.494, 9.138, 22.28], [0.176, 6.469, 22.265], [1.846, 3.795, 22.259], [-4.488, 9.137, 22.282], [-2.825, 6.473, 22.273], [-1.157, 3.8, 22.263], [0.518, 1.133, 22.268], [-5.819, 6.469, 22.273], [-0.156, 11.804, 22.27], [1.511, 9.137, 22.264], [3.185, 6.466, 22.26], [-3.033, 10.028, 23.397], [-1.371, 7.366, 23.392], [0.298, 4.692, 23.371], [-6.033, 10.032, 23.384], [-4.363, 7.365, 23.395], [-2.699, 4.694, 23.382], [-1.032, 2.028, 23.376], [-7.362, 7.363, 23.374], [-1.693, 12.692, 23.381], [-0.031, 10.029, 23.386], [1.636, 7.363, 23.37], [-4.7, 12.688, 23.369]]}, "structure_relaxed_in_r2scan": {"lattice_angstrom": [[4.002, 8.004, 0.0], [-8.004, 8.004, 0.0], [-4.662, -0.049, 40.363]], "species": ["Ti", "Ti", "Ti", "Ti", "Ti", "Ti", "Ti", "Ti", "Ti", "Ti", "Ti", "Ti", "C", "C", "C", "C", "C", "C", "C", "C", "C", "C", "C", "C", "Ti", "Ti", "Ti", "Ti", "Ti", "Ti", "Ti", "Ti", "Ti", "Ti", "Ti", "Ti", "P", "P", "P", "P", "P", "P", "P", "In", "In", "Ti", "In", "In", "In", "In", "P", "P", "P", "P", "P", "P", "Ga", "Ga", "Ga", "Ga", "Ga", "Ga", "P", "P", "P", "P", "P", "P", "In", "In", "In", "In", "In", "In", "P", "P", "P", "P", "P", "P", "Ga", "Ga", "Ga", "Ga", "Ga", "Ga", "P", "P", "P", "P", "P", "P", "In", "In", "In", "In", "In", "In", "P", "P", "P", "P", "P", "P", "Ga", "Ga", "Ga", "Ga", "Ga", "Ga", "P", "P", "P", "P", "P", "P", "In", "In", "In", "In", "In", "In", "P", "P", "P", "P", "P", "P", "Ga", "Ga", "Ga", "Ga", "Ti", "Ga", "Ga", "P", "P", "P", "P", "P", "P", "P", "Ti", "Ti", "Ti", "Ti", "Ti", "Ti", "Ti", "Ti", "Ti", "Ti", "Ti", "Ti", "C", "C", "C", "C", "C", "C", "C", "C", "C", "C", "C", "C", "Ti", "Ti", "Ti", "Ti", "Ti", "Ti", "Ti", "Ti", "Ti", "Ti", "Ti", "Ti", "C", "C", "C", "C", "C", "C", "C", "C", "C", "C", "C", "C", "Ti", "Ti", "Ti", "Ti", "Ti", "Ti", "Ti", "Ti", "Ti", "Ti", "Ti", "Ti", "Si", "Si", "Si", "Si", "Si", "Si", "Si", "Si", "Si", "Si", "Si", "Si", "Ti", "Ti", "Ti", "Ti", "Ti", "Ti", "Ti", "Ti", "Ti", "Ti", "Ti", "Ti", "C", "C", "C", "C", "C", "C", "C", "C", "C", "C", "C", "C"], "cartesian_positions_angstrom": [[-4.261, 8.32, -15.731], [-2.598, 5.63, -15.722], [-5.589, 5.636, -15.727], [-1.253, 8.326, -15.699], [0.418, 5.653, -15.697], [-4.6, 13.662, -15.689], [-7.266, 8.317, -15.697], [-5.925, 10.981, -15.7], [-2.929, 10.982, -15.701], [-0.921, 2.967, -15.686], [1.74, 8.318, -15.669], [0.071, 10.978, -15.686], [-4.15, 6.495, -14.44], [-1.156, 6.533, -14.419], [-2.483, 3.865, -14.43], [-3.149, 14.536, -14.415], [-1.471, 11.875, -14.434], [-5.799, 9.209, -14.4], [-4.468, 11.877, -14.404], [-2.799, 9.21, -14.387], [1.838, 6.556, -14.364], [0.528, 3.856, -14.371], [-0.822, 1.215, -14.342], [0.175, 9.234, -14.338], [-2.724, 7.434, -13.407], [-1.034, 4.77, -13.379], [-5.659, 7.414, -13.357], [-2.992, 12.789, -13.352], [2.001, 4.742, -13.311], [0.27, 7.465, -13.273], [3.315, 7.464, -13.254], [-4.361, 10.091, -13.286], [0.716, 2.057, -13.265], [-1.38, 10.148, -13.253], [-4.035, 4.743, -13.258], [1.648, 10.112, -13.255], [-5.747, 11.167, -11.519], [-7.035, 8.162, -11.452], [1.676, 8.248, -11.442], [-4.132, 8.064, -11.45], [-1.667, 12.033, -11.376], [-2.207, 4.161, -11.348], [-1.698, 8.002, -11.274], [0.505, 5.659, -10.973], [-4.542, 13.7, -10.904], [-5.725, 6.29, -10.469], [-2.092, 2.112, -9.814], [-1.998, 10.096, -9.799], [-6.071, 9.749, -9.539], [-2.157, 6.028, -9.499], [-3.655, 13.984, -8.549], [0.13, 5.944, -8.406], [-4.307, 6.055, -8.346], [-0.032, 10.047, -8.229], [-3.966, 9.971, -8.219], [-0.135, 2.002, -8.22], [-4.062, 4.067, -6.991], [-4.012, 7.967, -6.945], [-3.974, 12.077, -7.1], [-0.039, -0.105, -7.105], [0.001, 4.019, -6.986], [0.034, 7.982, -7.056], [-2.039, 12.013, -5.692], [-6.054, 8.001, -5.717], [-5.972, 12.022, -5.738], [2.007, 7.972, -5.729], [-2.026, 4.027, -5.717], [-1.97, 7.976, -5.72], [-2.001, 10.005, -4.164], [-6.003, 6.003, -4.164], [-6.003, 10.005, -4.164], [2.001, 6.003, -4.164], [-2.001, 2.001, -4.164], [-2.001, 6.003, -4.164], [0.0, 10.005, -2.616], [-4.002, 6.003, -2.616], [-4.002, 10.005, -2.616], [-4.002, 14.007, -2.616], [0.0, 2.001, -2.616], [0.0, 6.003, -2.616], [-4.002, 4.002, -1.308], [-4.002, 8.004, -1.308], [-4.002, 12.006, -1.308], [0.0, 0.0, -1.308], [0.0, 4.002, -1.308], [0.0, 8.004, -1.308], [-2.001, 12.006, 0.0], [-6.003, 8.004, 0.0], [-6.003, 12.006, 0.0], [2.001, 8.004, 0.0], [-2.001, 4.002, 0.0], [-2.001, 8.004, 0.0], [-2.001, 10.005, 1.549], [-6.003, 6.003, 1.549], [-6.003, 10.005, 1.549], [2.001, 6.003, 1.549], [-2.001, 2.001, 1.549], [-2.001, 6.003, 1.549], [0.0, 10.005, 3.098], [-4.002, 6.003, 3.098], [-4.002, 10.005, 3.098], [-4.002, 14.007, 3.098], [0.0, 2.001, 3.098], [0.0, 6.003, 3.098], [-4.002, 4.002, 4.406], [-4.002, 8.004, 4.406], [-4.002, 12.006, 4.406], [0.0, 0.0, 4.406], [0.0, 4.002, 4.406], [0.0, 8.004, 4.406], [-2.002, 11.891, 5.739], [-5.985, 7.977, 5.708], [-5.993, 12.071, 5.7], [1.986, 8.014, 5.643], [-2.005, 3.999, 5.737], [-2.003, 8.006, 5.754], [-5.874, 10.043, 7.167], [-6.005, 5.917, 7.207], [1.942, 9.946, 7.236], [1.895, 6.093, 7.252], [-1.989, 6.001, 7.314], [-1.879, 9.934, 7.442], [0.068, 2.149, 8.566], [-4.041, 14.19, 8.67], [-4.05, 5.69, 8.814], [-4.005, 9.826, 8.854], [0.139, 9.658, 8.99], [-0.019, 6.148, 8.986], [-7.685, 8.246, 9.82], [-4.152, 7.709, 9.923], [-0.069, 4.02, 9.934], [0.188, 11.702, 10.139], [2.805, 6.007, 10.804], [-0.018, 7.823, 10.937], [-4.235, 10.63, 11.102], [-5.908, 8.37, 11.408], [1.722, 3.914, 11.445], [-1.477, 11.046, 11.621], [-1.809, 3.712, 11.473], [2.753, 8.361, 11.541], [-2.579, 7.932, 11.561], [-3.11, 13.473, 11.633], [-7.389, 7.375, 13.299], [-5.988, 10.068, 13.3], [-0.024, 10.129, 13.393], [-1.059, 2.041, 13.37], [-2.95, 10.028, 13.348], [-4.346, 7.4, 13.349], [1.604, 7.391, 13.386], [0.315, 4.703, 13.38], [-4.694, 12.714, 13.388], [-1.317, 7.408, 13.443], [-2.682, 4.76, 13.45], [-1.705, 12.729, 13.445], [0.527, 1.164, 14.415], [1.54, 9.159, 14.469], [-4.467, 9.148, 14.424], [3.178, 6.482, 14.472], [-1.442, 9.173, 14.484], [-5.824, 6.526, 14.478], [-0.122, 11.83, 14.517], [0.198, 6.455, 14.496], [-2.805, 6.515, 14.513], [-1.153, 3.839, 14.508], [-3.133, 11.818, 14.49], [1.84, 3.816, 14.506], [-5.934, 8.277, 15.732], [3.094, 8.258, 15.761], [0.412, 2.919, 15.763], [-4.593, 10.931, 15.762], [0.095, 8.273, 15.8], [-2.918, 8.278, 15.784], [1.751, 5.594, 15.776], [-2.582, 2.932, 15.798], [-1.588, 10.943, 15.799], [-3.264, 13.613, 15.775], [-4.262, 5.618, 15.794], [-1.249, 5.605, 15.8], [-3.039, 10.047, 17.059], [-1.366, 7.384, 17.067], [0.302, 4.701, 17.07], [-6.041, 10.043, 17.046], [-4.371, 7.383, 17.056], [-2.705, 4.714, 17.081], [-1.03, 2.037, 17.062], [-7.372, 7.381, 17.04], [-1.703, 12.721, 17.069], [-0.029, 10.046, 17.075], [1.642, 7.376, 17.052], [-4.703, 12.708, 17.062], [-3.162, 11.815, 18.178], [-1.493, 9.153, 18.18], [0.187, 6.481, 18.173], [1.846, 3.807, 18.181], [-4.497, 9.15, 18.157], [-2.819, 6.485, 18.182], [-1.151, 3.808, 18.186], [0.514, 1.136, 18.162], [-5.827, 6.486, 18.159], [-0.153, 11.817, 18.193], [1.518, 9.142, 18.178], [3.183, 6.477, 18.174], [-4.633, 10.872, 20.222], [-2.988, 8.257, 20.228], [-1.284, 5.596, 20.224], [0.346, 2.891, 20.219], [-5.97, 8.232, 20.216], [-4.32, 5.591, 20.224], [-2.63, 2.892, 20.224], [3.027, 8.233, 20.218], [-3.285, 13.589, 20.218], [-1.655, 10.907, 20.228], [0.024, 8.233, 20.225], [1.685, 5.593, 20.218], [-3.154, 11.802, 22.262], [-1.492, 9.146, 22.281], [0.18, 6.48, 22.278], [1.85, 3.799, 22.249], [-4.485, 9.142, 22.284], [-2.819, 6.48, 22.277], [-1.159, 3.812, 22.266], [0.517, 1.142, 22.267], [-5.817, 6.478, 22.28], [-0.154, 11.813, 22.263], [1.507, 9.148, 22.266], [3.185, 6.474, 22.258], [-3.034, 10.04, 23.398], [-1.373, 7.38, 23.401], [0.296, 4.704, 23.369], [-6.035, 10.042, 23.38], [-4.363, 7.375, 23.4], [-2.701, 4.708, 23.385], [-1.031, 2.038, 23.376], [-7.366, 7.374, 23.375], [-1.694, 12.708, 23.381], [-0.034, 10.043, 23.387], [1.634, 7.374, 23.381], [-4.702, 12.705, 23.369]]}}, {"contact_face": "(0001)", "contact_strains_percent": [6.5, 2.5], "area_angstrom2": 80.1, "formula": "C54Ga19In21P45Si18Ti81", "electron_barrier_eV": 0.62, "hole_barrier_eV": 1.11, "interface_energy_J_per_m2": -0.85, "rough_electron_barriers_at_the_semiconductors_upper_and_lower_faces_from_the_field_in_its_middle_eV": [0.81, 0.44], "k_mesh": [6, 2, 1], "largest_force_eV_per_angstrom": 0.094, "relaxation_settled": true, "thickest_mixed_layer_angstrom": 0.0, "contact_atoms": 153, "contact_atoms_over_3.6_angstrom_from_the_semiconductors": 117, "structure_from_the_learned_potential": {"lattice_angstrom": [[4.002, 4.002, 0.0], [-12.006, 8.004, 0.0], [-1.544, 0.658, 48.373]], "species": ["Ti", "Ti", "Ti", "Ti", "Ti", "Ti", "Ti", "Ti", "Ti", "C", "C", "C", "C", "C", "C", "C", "C", "C", "Ti", "Ti", "Ti", "Ti", "Ti", "Ti", "Ti", "Ti", "Ti", "P", "P", "P", "P", "P", "In", "In", "In", "In", "In", "P", "P", "P", "P", "P", "Ga", "Ga", "Ga", "Ga", "Ga", "P", "P", "P", "P", "P", "In", "In", "In", "In", "In", "P", "P", "P", "P", "P", "Ga", "Ga", "Ga", "Ga", "Ga", "P", "P", "P", "P", "P", "In", "In", "In", "In", "In", "P", "P", "P", "P", "P", "Ga", "Ga", "Ga", "Ga", "Ga", "P", "P", "P", "P", "P", "In", "In", "In", "In", "In", "P", "P", "P", "P", "P", "Ga", "Ga", "Ga", "Ga", "In", "P", "P", "P", "P", "P", "Ti", "Ti", "Ti", "Ti", "Ti", "Ti", "Ti", "Ti", "Ti", "C", "C", "C", "C", "C", "C", "C", "C", "C", "Ti", "Ti", "Ti", "Ti", "Ti", "Ti", "Ti", "Ti", "Ti", "C", "C", "C", "C", "C", "C", "C", "C", "C", "Ti", "Ti", "Ti", "Ti", "Ti", "Ti", "Ti", "Ti", "Ti", "Si", "Si", "Si", "Si", "Si", "Si", "Si", "Si", "Si", "Ti", "Ti", "Ti", "Ti", "Ti", "Ti", "Ti", "Ti", "Ti", "C", "C", "C", "C", "C", "C", "C", "C", "C", "Ti", "Ti", "Ti", "Ti", "Ti", "Ti", "Ti", "Ti", "Ti", "C", "C", "C", "C", "C", "C", "C", "C", "C", "Ti", "Ti", "Ti", "Ti", "Ti", "Ti", "Ti", "Ti", "Ti", "Si", "Si", "Si", "Si", "Si", "Si", "Si", "Si", "Si", "Ti", "Ti", "Ti", "Ti", "Ti", "Ti", "Ti", "Ti", "Ti", "C", "C", "C", "C", "C", "C", "C", "C", "C"], "cartesian_positions_angstrom": [[-6.57, 5.052, -15.624], [-8.77, 7.252, -15.616], [-1.218, 3.701, -15.604], [-3.434, 5.947, -15.613], [-5.657, 8.169, -15.616], [-0.311, 6.81, -15.606], [-7.876, 10.386, -15.604], [0.996, 1.506, -15.598], [1.895, 4.596, -15.59], [-10.536, 7.704, -14.41], [-2.112, 7.272, -14.399], [-2.982, 4.144, -14.341], [2.331, 2.826, -14.311], [-7.432, 8.614, -14.319], [-5.208, 6.379, -14.318], [0.108, 5.068, -14.272], [-0.756, 1.924, -14.259], [-4.326, 9.509, -14.26], [-4.81, 4.551, -13.404], [-9.263, 9.011, -13.389], [-1.709, 5.482, -13.331], [-6.932, 6.89, -13.335], [3.707, 4.121, -13.283], [-3.883, 7.754, -13.276], [-6.102, 9.945, -13.271], [-2.475, 2.398, -13.259], [0.54, 3.365, -13.239], [-5.74, 8.031, -11.466], [-10.355, 7.965, -11.46], [-1.48, 3.884, -11.44], [2.062, 4.12, -11.429], [-2.124, 7.995, -11.433], [1.962, 2.017, -9.926], [-1.967, 5.954, -9.914], [-6.004, 6.006, -9.883], [-6.021, 10.008, -9.852], [-1.988, 2.006, -9.772], [-3.981, 5.981, -8.368], [-8.042, 9.981, -8.355], [-8.007, 6.037, -8.343], [-0.018, 6.033, -8.308], [0.031, 2.007, -8.29], [-8.009, 8.011, -7.008], [-4.009, 4.023, -7.004], [-3.991, 8.007, -7.057], [0.008, -0.016, -7.029], [0.014, 4.018, -7.005], [-10.007, 7.996, -5.716], [-2.01, 8.008, -5.723], [-5.989, 8.003, -5.736], [2.016, 4.004, -5.717], [-1.997, 4.004, -5.719], [-6.003, 10.005, -4.164], [-2.001, 6.003, -4.164], [-6.003, 6.003, -4.164], [2.001, 2.001, -4.164], [-2.001, 2.001, -4.164], [-8.004, 6.003, -2.616], [0.0, 6.003, -2.616], [-4.002, 6.003, -2.616], [-8.004, 10.005, -2.616], [0.0, 2.001, -2.616], [-8.004, 8.004, -1.308], [-4.002, 4.002, -1.308], [-4.002, 8.004, -1.308], [0.0, 0.0, -1.308], [0.0, 4.002, -1.308], [-10.005, 8.004, 0.0], [-2.001, 8.004, 0.0], [-6.003, 8.004, 0.0], [2.001, 4.002, 0.0], [-2.001, 4.002, 0.0], [-6.003, 10.005, 1.549], [-2.001, 6.003, 1.549], [-6.003, 6.003, 1.549], [2.001, 2.001, 1.549], [-2.001, 2.001, 1.549], [-8.004, 6.003, 3.098], [0.0, 6.003, 3.098], [-4.002, 6.003, 3.098], [-8.004, 10.005, 3.098], [0.0, 2.001, 3.098], [-8.004, 8.004, 4.406], [-4.002, 4.002, 4.406], [-4.002, 8.004, 4.406], [0.0, 0.0, 4.406], [0.0, 4.002, 4.406], [-10.004, 8.001, 5.723], [-2.003, 7.982, 5.715], [-5.996, 8.02, 5.685], [1.997, 3.989, 5.725], [-2.0, 3.991, 5.72], [-6.032, 6.02, 7.2], [-5.95, 9.994, 7.262], [-1.991, 1.991, 7.269], [-2.015, 5.982, 7.278], [1.972, 1.995, 7.289], [-7.973, 9.94, 8.755], [-4.07, 6.056, 8.767], [0.006, 6.036, 8.812], [-7.95, 6.01, 8.842], [-0.028, 1.972, 8.874], [-4.164, 4.065, 10.002], [-11.876, 7.92, 10.031], [-4.006, 8.007, 10.119], [-7.954, 8.009, 10.144], [-0.006, 4.053, 10.445], [-2.009, 7.645, 11.466], [-10.0, 7.836, 11.468], [-5.947, 8.269, 11.472], [-2.431, 4.093, 11.536], [2.398, 3.358, 11.549], [-1.532, 5.7, 13.26], [-9.082, 9.3, 13.274], [-4.559, 4.723, 13.289], [-0.091, 0.308, 13.316], [-5.868, 10.142, 13.316], [-3.661, 7.962, 13.335], [0.864, 3.556, 13.425], [-2.3, 2.622, 13.428], [-6.727, 7.08, 13.437], [-3.237, 6.157, 14.306], [-7.64, 10.589, 14.322], [1.236, 1.718, 14.341], [-8.544, 7.502, 14.343], [-4.112, 3.024, 14.342], [-6.32, 5.25, 14.361], [-0.988, 3.944, 14.384], [2.158, 4.819, 14.426], [-5.429, 8.37, 14.456], [-10.304, 7.941, 15.642], [-1.875, 7.488, 15.64], [-0.528, 2.144, 15.645], [-4.974, 6.579, 15.642], [-7.226, 8.836, 15.644], [0.327, 5.274, 15.649], [-8.108, 5.702, 15.648], [-2.765, 4.396, 15.654], [2.599, 3.044, 15.665], [-5.87, 10.166, 16.905], [-6.763, 7.043, 16.906], [-0.079, 0.375, 16.905], [-8.982, 9.269, 16.906], [-2.315, 2.607, 16.903], [0.804, 3.491, 16.906], [-4.539, 4.818, 16.901], [-1.432, 5.714, 16.902], [-3.644, 7.931, 16.905], [-8.531, 7.489, 17.971], [-5.428, 8.377, 17.958], [1.248, 1.718, 17.969], [-7.64, 10.608, 17.971], [-0.978, 3.932, 17.966], [2.133, 4.83, 17.962], [-3.204, 6.161, 17.969], [-4.088, 3.047, 17.965], [-6.317, 5.27, 17.965], [-10.342, 7.91, 19.927], [-7.218, 8.792, 19.927], [-0.565, 2.125, 19.926], [2.551, 3.028, 19.927], [-2.784, 4.349, 19.926], [0.332, 5.238, 19.925], [-5.016, 6.581, 19.926], [-1.895, 7.464, 19.926], [-8.127, 5.673, 19.927], [-8.537, 7.488, 21.883], [-5.425, 8.378, 21.89], [1.246, 1.709, 21.882], [-7.647, 10.602, 21.882], [-0.978, 3.932, 21.883], [2.134, 4.822, 21.886], [-3.203, 6.156, 21.882], [-4.092, 3.043, 21.883], [-6.316, 5.266, 21.884], [-5.871, 10.155, 22.949], [-6.761, 7.04, 22.95], [-0.089, 0.371, 22.946], [-8.983, 9.264, 22.946], [-2.314, 2.595, 22.947], [0.799, 3.484, 22.946], [-4.538, 4.818, 22.946], [-1.425, 5.707, 22.946], [-3.647, 7.93, 22.949], [-10.32, 7.928, 24.206], [-7.208, 8.817, 24.208], [-0.537, 2.148, 24.205], [2.576, 3.036, 24.205], [-2.761, 4.37, 24.205], [0.351, 5.26, 24.205], [-4.984, 6.593, 24.208], [-1.871, 7.482, 24.206], [-8.097, 5.705, 24.209], [-8.544, 7.48, 25.472], [-5.431, 8.369, 25.471], [1.239, 1.7, 25.468], [-7.654, 10.593, 25.47], [-0.985, 3.922, 25.468], [2.127, 4.812, 25.466], [-3.207, 6.144, 25.469], [-4.097, 3.032, 25.468], [-6.319, 5.256, 25.47], [-5.877, 10.148, 26.534], [-6.765, 7.033, 26.532], [-0.097, 0.366, 26.526], [-8.991, 9.259, 26.531], [-2.319, 2.586, 26.528], [0.793, 3.477, 26.528], [-4.541, 4.809, 26.529], [-1.429, 5.698, 26.529], [-3.652, 7.922, 26.53], [-10.315, 7.953, 28.488], [-7.196, 8.83, 28.487], [-0.52, 2.162, 28.49], [2.591, 3.062, 28.49], [-2.741, 4.38, 28.491], [0.371, 5.274, 28.491], [-4.959, 6.604, 28.489], [-1.849, 7.493, 28.49], [-8.072, 5.711, 28.487], [-5.876, 10.15, 30.436], [-6.762, 7.032, 30.443], [-0.096, 0.373, 30.452], [-8.993, 9.262, 30.445], [-2.318, 2.585, 30.454], [0.796, 3.477, 30.452], [-4.54, 4.809, 30.45], [-1.428, 5.697, 30.453], [-3.644, 7.923, 30.446], [-8.539, 7.482, 31.506], [-5.432, 8.373, 31.503], [1.24, 1.701, 31.509], [-7.65, 10.59, 31.503], [-0.983, 3.925, 31.523], [2.122, 4.814, 31.518], [-3.202, 6.137, 31.51], [-4.089, 3.026, 31.52], [-6.319, 5.255, 31.505]]}, "structure_relaxed_in_r2scan": {"lattice_angstrom": [[4.002, 4.002, 0.0], [-12.006, 8.004, 0.0], [-1.517, 0.603, 48.501]], "species": ["Ti", "Ti", "Ti", "Ti", "Ti", "Ti", "Ti", "Ti", "Ti", "C", "C", "C", "C", "C", "C", "C", "C", "C", "Ti", "Ti", "Ti", "Ti", "Ti", "Ti", "Ti", "Ti", "Ti", "P", "P", "P", "P", "P", "In", "In", "In", "In", "In", "P", "P", "P", "P", "P", "Ga", "Ga", "Ga", "Ga", "Ga", "P", "P", "P", "P", "P", "In", "In", "In", "In", "In", "P", "P", "P", "P", "P", "Ga", "Ga", "Ga", "Ga", "Ga", "P", "P", "P", "P", "P", "In", "In", "In", "In", "In", "P", "P", "P", "P", "P", "Ga", "Ga", "Ga", "Ga", "Ga", "P", "P", "P", "P", "P", "In", "In", "In", "In", "In", "P", "P", "P", "P", "P", "Ga", "Ga", "Ga", "Ga", "In", "P", "P", "P", "P", "P", "Ti", "Ti", "Ti", "Ti", "Ti", "Ti", "Ti", "Ti", "Ti", "C", "C", "C", "C", "C", "C", "C", "C", "C", "Ti", "Ti", "Ti", "Ti", "Ti", "Ti", "Ti", "Ti", "Ti", "C", "C", "C", "C", "C", "C", "C", "C", "C", "Ti", "Ti", "Ti", "Ti", "Ti", "Ti", "Ti", "Ti", "Ti", "Si", "Si", "Si", "Si", "Si", "Si", "Si", "Si", "Si", "Ti", "Ti", "Ti", "Ti", "Ti", "Ti", "Ti", "Ti", "Ti", "C", "C", "C", "C", "C", "C", "C", "C", "C", "Ti", "Ti", "Ti", "Ti", "Ti", "Ti", "Ti", "Ti", "Ti", "C", "C", "C", "C", "C", "C", "C", "C", "C", "Ti", "Ti", "Ti", "Ti", "Ti", "Ti", "Ti", "Ti", "Ti", "Si", "Si", "Si", "Si", "Si", "Si", "Si", "Si", "Si", "Ti", "Ti", "Ti", "Ti", "Ti", "Ti", "Ti", "Ti", "Ti", "C", "C", "C", "C", "C", "C", "C", "C", "C"], "cartesian_positions_angstrom": [[-6.582, 5.092, -15.62], [-8.791, 7.301, -15.622], [-1.226, 3.755, -15.612], [-3.448, 5.986, -15.615], [-5.676, 8.202, -15.618], [-0.332, 6.858, -15.614], [-7.893, 10.431, -15.612], [0.976, 1.541, -15.604], [1.879, 4.643, -15.599], [-10.545, 7.754, -14.42], [-2.116, 7.329, -14.4], [-2.989, 4.196, -14.356], [2.317, 2.871, -14.331], [-7.458, 8.645, -14.327], [-5.246, 6.416, -14.313], [0.085, 5.104, -14.274], [-0.788, 1.963, -14.264], [-4.356, 9.539, -14.264], [-4.808, 4.592, -13.396], [-9.276, 9.053, -13.393], [-1.729, 5.546, -13.328], [-6.971, 6.926, -13.328], [3.68, 4.14, -13.306], [-3.91, 7.768, -13.294], [-6.14, 9.986, -13.296], [-2.51, 2.448, -13.29], [0.529, 3.39, -13.272], [-5.764, 8.046, -11.476], [-10.32, 7.945, -11.476], [-1.525, 3.892, -11.464], [2.052, 4.111, -11.436], [-2.118, 7.968, -11.451], [1.977, 2.011, -9.946], [-1.979, 5.93, -9.928], [-5.994, 5.997, -9.909], [-6.02, 10.006, -9.849], [-1.999, 2.011, -9.794], [-3.984, 5.977, -8.367], [-8.04, 9.976, -8.347], [-7.994, 6.027, -8.346], [-0.024, 6.021, -8.312], [0.03, 1.997, -8.308], [-8.005, 8.002, -7.009], [-4.01, 4.011, -7.012], [-3.988, 8.001, -7.059], [0.008, -0.017, -7.03], [0.01, 4.004, -7.016], [-10.006, 7.996, -5.715], [-2.007, 8.006, -5.72], [-5.987, 8.002, -5.732], [2.011, 4.003, -5.718], [-2.0, 4.003, -5.72], [-6.003, 10.005, -4.164], [-2.001, 6.003, -4.164], [-6.003, 6.003, -4.164], [2.001, 2.001, -4.164], [-2.001, 2.001, -4.164], [-8.004, 6.003, -2.616], [0.0, 6.003, -2.616], [-4.002, 6.003, -2.616], [-8.004, 10.005, -2.616], [0.0, 2.001, -2.616], [-8.004, 8.004, -1.308], [-4.002, 4.002, -1.308], [-4.002, 8.004, -1.308], [0.0, 0.0, -1.308], [0.0, 4.002, -1.308], [-10.005, 8.004, 0.0], [-2.001, 8.004, 0.0], [-6.003, 8.004, 0.0], [2.001, 4.002, 0.0], [-2.001, 4.002, 0.0], [-6.003, 10.005, 1.549], [-2.001, 6.003, 1.549], [-6.003, 6.003, 1.549], [2.001, 2.001, 1.549], [-2.001, 2.001, 1.549], [-8.004, 6.003, 3.098], [0.0, 6.003, 3.098], [-4.002, 6.003, 3.098], [-8.004, 10.005, 3.098], [0.0, 2.001, 3.098], [-8.004, 8.004, 4.406], [-4.002, 4.002, 4.406], [-4.002, 8.004, 4.406], [0.0, 0.0, 4.406], [0.0, 4.002, 4.406], [-10.008, 8.043, 5.726], [-2.007, 7.996, 5.697], [-6.0, 8.034, 5.67], [1.999, 4.016, 5.738], [-2.0, 3.982, 5.711], [-6.04, 6.034, 7.178], [-5.965, 10.016, 7.234], [-1.926, 2.011, 7.32], [-2.02, 5.983, 7.239], [1.921, 2.032, 7.331], [-7.971, 9.99, 8.732], [-4.073, 6.108, 8.726], [-0.013, 6.091, 8.75], [-7.963, 6.041, 8.806], [-0.018, 2.109, 8.997], [-4.223, 4.11, 9.925], [-11.855, 7.975, 10.017], [-4.003, 8.05, 10.09], [-7.946, 8.048, 10.105], [0.022, 4.398, 10.683], [-2.036, 7.688, 11.423], [-9.948, 7.812, 11.44], [-5.934, 8.234, 11.447], [-2.572, 4.102, 11.526], [2.503, 3.272, 11.564], [-1.494, 5.622, 13.211], [-9.059, 9.264, 13.275], [-4.532, 4.708, 13.26], [-0.071, 0.267, 13.314], [-5.838, 10.12, 13.303], [-3.652, 7.938, 13.308], [0.884, 3.535, 13.362], [-2.326, 2.561, 13.346], [-6.717, 7.024, 13.39], [-3.214, 6.125, 14.267], [-7.618, 10.564, 14.31], [1.259, 1.69, 14.313], [-8.53, 7.463, 14.321], [-4.099, 2.995, 14.295], [-6.312, 5.205, 14.338], [-1.0, 3.884, 14.314], [2.164, 4.762, 14.376], [-5.436, 8.317, 14.408], [-10.294, 7.907, 15.617], [-1.864, 7.434, 15.592], [-0.521, 2.12, 15.595], [-4.968, 6.544, 15.604], [-7.212, 8.796, 15.614], [0.336, 5.237, 15.608], [-8.093, 5.66, 15.612], [-2.757, 4.341, 15.608], [2.6, 3.0, 15.632], [-5.854, 10.129, 16.871], [-6.753, 7.003, 16.883], [-0.07, 0.348, 16.866], [-8.972, 9.235, 16.869], [-2.308, 2.568, 16.854], [0.811, 3.456, 16.873], [-4.527, 4.781, 16.86], [-1.421, 5.673, 16.852], [-3.636, 7.895, 16.861], [-8.528, 7.446, 17.934], [-5.423, 8.346, 17.915], [1.243, 1.677, 17.931], [-7.634, 10.575, 17.928], [-0.967, 3.903, 17.908], [2.146, 4.788, 17.911], [-3.193, 6.105, 17.919], [-4.098, 3.005, 17.92], [-6.298, 5.226, 17.917], [-10.262, 7.958, 19.933], [-7.277, 8.825, 19.928], [-0.662, 2.158, 19.925], [2.618, 2.946, 19.928], [-2.718, 4.223, 19.926], [0.457, 5.311, 19.924], [-4.88, 6.666, 19.924], [-1.992, 7.49, 19.93], [-8.064, 5.558, 19.925], [-8.528, 7.45, 21.908], [-5.425, 8.353, 21.929], [1.243, 1.684, 21.913], [-7.637, 10.579, 21.922], [-0.962, 3.91, 21.925], [2.146, 4.786, 21.926], [-3.193, 6.115, 21.917], [-4.09, 3.014, 21.916], [-6.3, 5.243, 21.921], [-5.859, 10.134, 22.983], [-6.752, 7.018, 22.98], [-0.076, 0.353, 22.983], [-8.976, 9.242, 22.981], [-2.305, 2.573, 22.992], [0.809, 3.461, 22.984], [-4.526, 4.796, 22.98], [-1.412, 5.687, 22.979], [-3.636, 7.909, 22.99], [-10.303, 7.912, 24.244], [-7.207, 8.794, 24.246], [-0.532, 2.127, 24.246], [2.583, 3.014, 24.248], [-2.753, 4.351, 24.247], [0.366, 5.244, 24.248], [-4.97, 6.574, 24.248], [-1.866, 7.46, 24.245], [-8.086, 5.689, 24.245], [-8.534, 7.463, 25.506], [-5.426, 8.35, 25.51], [1.247, 1.683, 25.514], [-7.649, 10.574, 25.511], [-0.978, 3.904, 25.512], [2.137, 4.796, 25.505], [-3.198, 6.13, 25.503], [-4.091, 3.015, 25.513], [-6.312, 5.241, 25.513], [-5.873, 10.128, 26.569], [-6.746, 7.02, 26.577], [-0.077, 0.346, 26.57], [-8.982, 9.256, 26.58], [-2.312, 2.588, 26.576], [0.794, 3.457, 26.57], [-4.541, 4.79, 26.572], [-1.41, 5.686, 26.576], [-3.648, 7.921, 26.571], [-10.183, 7.871, 28.567], [-7.282, 8.72, 28.563], [-0.627, 2.035, 28.568], [2.55, 3.16, 28.568], [-2.782, 4.479, 28.568], [0.496, 5.206, 28.567], [-4.826, 6.541, 28.567], [-1.961, 7.377, 28.567], [-8.125, 5.801, 28.562], [-5.87, 10.131, 30.572], [-6.746, 7.022, 30.572], [-0.081, 0.35, 30.58], [-8.977, 9.255, 30.57], [-2.31, 2.588, 30.58], [0.797, 3.462, 30.586], [-4.533, 4.792, 30.582], [-1.402, 5.686, 30.577], [-3.645, 7.919, 30.58], [-8.533, 7.465, 31.633], [-5.426, 8.355, 31.628], [1.25, 1.689, 31.615], [-7.646, 10.574, 31.624], [-0.976, 3.91, 31.643], [2.134, 4.801, 31.64], [-3.193, 6.129, 31.632], [-4.086, 3.016, 31.637], [-6.309, 5.246, 31.617]]}}], "notes_on_the_results": {"notes": ["in cells 1 and 2 the two interfaces together are rich in the semiconductor's anions, as the search could choose among a face's endings and add atoms; a real contact with fewer to draw on could have another barrier", "a negative interface energy may mean that the two crystals gain by reacting, or may come from where a free chemical potential was put in its range. The barrier is that of the arrangements found, and another search could give a different one", "the search could add or remove atoms at the chemical potentials given, as if from a reservoir, and the interface energy includes what that gained; had the two crystals been their only source, with pure elements left over or the alloy's proportions shifted, the same cells would give 1.24 J/m², or less if those elements reacted in turn", "along (001) this ordered alloy is a stack of pure planes, and the search tried only three of each face's four endings, so which parent compound's layer meets the contact, and a surplus of up to a plane, may come from that limit or from only a slight preference"]}, "run_times": ["structure search with the learned potential PET-MAD, 3 runs (238 to 376 atoms): 1,248 to 2,022 s each on 16 vCPUs (AMD EPYC, Intel Xeon).", "r²SCAN relaxation in our DFT code, 2 runs (238 atoms): 516 to 824 s each on 16 vCPUs (AMD EPYC, Intel Xeon).", "r²SCAN single point in our DFT code (238 atoms): 2,382 s on 60 vCPUs (Intel Xeon).", "r²SCAN single point in our DFT code (238 atoms): 265 s on 60 vCPUs (Intel Xeon)."]}